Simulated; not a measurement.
{"material": "amorphous Ge₂₅Si₉Se₅₀Te₁₆", "family": "selector and phase-change alloys", "design": {"base": "Se", "second": "Ge", "second_percent": 25, "third": "Si", "third_percent": 9, "fourth": "Te", "fourth_percent": 16}, "nominal_atomic_percent": {"Ge": 25.0, "Se": 50.0, "Si": 9.0, "Te": 16.0}, "method": "One cell of this glass, which learned potentials quenched from the melt and DFT then relaxed. One cell's values scatter about the glass's. The melts were cooled under a load, which was chosen to bring six trial glasses near their measured densities. So fast a quench leaves more disorder than a real glass has, and the composition may really crystallise or unmix. VASP then calculated the cells in r²SCAN+rVV10 at one k-point, without spin. A cell counts as relaxed if no force is over 0.15 eV/Å. A learned potential proposes how the ions follow a strain or a field, and directions in which it slides are pinned. That can leave one cell's modulus a fifth too high. The moduli are Voigt's averages, an upper bound. Neighbours are counted within 0.4 Å of the sum of their covalent radii but not across four-membered rings, and their means are over the atoms. The mean bond length averages each kind of bond's median. The formation energy is from the elements' crystals and molecules, whose runs had their own cutoff and k-meshes, with no correction. The electrons' responses are plain r²SCAN's. The spectrum is of independent electrons on a finer mesh, with the empty bands raised by HSE06's shift. Tauc's line is fitted where α is 100,000 to 400,000 per cm. The index is at 1550 nm, from that spectrum alone. The index leaves out the defects' absorption, below the Tauc gap or under 0.25 eV in r²SCAN. A nearly gapless cell's index can be a fifth from the others'.", "check_against_measurements": {"summary": "Against measurements on chalcogenide films and glasses, this method's mean error, and its root-mean-square error in a change, were: density 3% low and 4% (32 cases, and 1 with no value); Young's modulus 14% low and 20% (32 cases); index 7% high and 11% (18 cases); dielectric constant κ 4% high and 24% (8 cases, and 2 with no value); Tauc gap 22% low and 29% (27 cases). Over amorphous materials of all sorts, they were 1% high and 2% for 50 bond lengths, and 1% high and 13% for 53 coordination numbers. Between like materials the Tauc gap did no better than predicting no change. There were too few cases to judge dielectric constant κ. No formation energy or thermal conductivity was compared.", "properties": {"density": {"bar": "met", "least_change_taken_as_resolved": "10%"}, "Young's modulus": {"bar": "missed, with an error in a change of 20%, against a bar of 13% and 44% for predicting no change", "least_change_taken_as_resolved": "22%"}, "refractive index": {"bar": "missed, with an error in a change of 11%, against a bar of 3.5% and 22% for predicting no change", "least_change_taken_as_resolved": "13%"}, "mean bond length": {"bar": "missed, with an error in a change of 2.7% among films, against a bar of 2% and 22% for predicting no change", "least_change_taken_as_resolved": "4%"}, "mean coordination number": {"bar": "missed, with an error in a change of 13% (15% among films), against a bar of 10% and 69% for predicting no change", "least_change_taken_as_resolved": "17%"}}, "failed": {"Tauc gap, between like materials": "an error in a change of 29%, against a bar of 9% and 24% for predicting no change"}}, "atoms_in_the_cell": {"Ge": 25, "Se": 50, "Si": 9, "Te": 16}, "density_g_per_cm3": 4.446, "youngs_modulus_gpa": 23.494, "mean_coordination": 2.62, "mean_bond_length_angstrom": 2.427, "formation_energy_ev_per_atom": -0.175, "static_dielectric_constant": 12.094, "refractive_index": 2.882, "tauc_gap_ev": 1.085, "bulk_modulus_gpa": 17.05, "shear_modulus_gpa": 9.247, "electronic_dielectric_constant": 7.917, "hse06_gap_between_levels_at_gamma_ev": 1.171, "failures": [], "structure_from_the_learned_potential": {"cubic_cell_side_angstrom": 14.408, "positions_angstrom": {"Ge": [[13.27, 0.344, 4.185], [12.98, 3.576, 13.345], [10.906, 12.819, 7.818], [8.77, 13.139, 0.795], [4.049, 13.816, 4.844], [2.25, 11.119, 9.682], [2.63, 6.078, 2.881], [0.672, 1.286, 7.153], [4.868, 10.304, 13.038], [10.753, 10.494, 6.49], [3.084, 0.254, 9.181], [0.367, 4.223, 8.932], [5.386, 5.18, 7.99], [10.505, 2.965, 9.936], [0.754, 2.604, 1.662], [7.696, 13.683, 6.948], [3.191, 8.757, 10.092], [2.536, 9.673, 1.515], [10.782, 5.344, 7.261], [10.717, 1.692, 6.453], [11.435, 7.703, 4.337], [7.391, 4.004, 4.309], [9.13, 7.113, 7.792], [8.969, 8.17, 4.414], [11.466, 11.344, 12.64]], "Se": [[6.799, 10.166, 14.372], [11.751, 1.274, 8.517], [3.734, 12.477, 8.461], [9.233, 3.535, 6.752], [0.761, 0.708, 9.435], [0.261, 10.568, 8.512], [5.876, 4.819, 2.115], [10.461, 8.948, 8.332], [12.223, 5.717, 5.41], [2.769, 3.891, 1.969], [10.254, 0.42, 1.419], [11.811, 7.497, 1.965], [6.591, 13.126, 1.661], [6.611, 1.754, 0.065], [7.591, 7.023, 5.982], [12.993, 12.848, 14.011], [3.729, 4.027, 9.435], [12.62, 12.647, 3.368], [6.147, 9.625, 8.348], [8.729, 13.213, 12.794], [13.122, 9.538, 11.931], [7.922, 6.623, 9.843], [7.228, 3.327, 11.049], [12.989, 3.423, 1.373], [8.067, 5.428, 13.909], [0.826, 3.206, 12.544], [8.88, 10.469, 4.941], [10.059, 11.23, 1.335], [4.466, 4.472, 13.058], [12.061, 12.625, 10.462], [11.803, 2.19, 4.396], [4.074, 0.73, 2.816], [12.574, 5.881, 12.989], [12.582, 9.583, 5.168], [0.96, 1.221, 3.575], [9.711, 14.036, 5.654], [0.51, 6.653, 3.712], [13.968, 13.807, 6.256], [2.745, 10.859, 13.859], [8.67, 9.825, 11.254], [9.435, 4.682, 2.99], [0.203, 9.902, 1.853], [5.049, 8.192, 11.655], [1.212, 12.293, 11.445], [7.569, 1.54, 3.932], [0.035, 3.441, 6.602], [4.25, 6.644, 4.532], [8.567, 12.489, 8.782], [7.887, 8.045, 2.291], [5.545, 11.946, 11.513]], "Si": [[6.304, 4.025, 14.39], [11.603, 12.96, 1.336], [7.501, 11.331, 12.497], [13.764, 11.16, 10.56], [7.975, 5.812, 1.763], [14.074, 7.67, 1.837], [4.942, 3.223, 11.179], [6.292, 0.917, 2.216], [6.984, 8.682, 10.185]], "Te": [[0.448, 6.579, 14.071], [6.137, 12.316, 5.395], [6.631, 1.456, 7.836], [4.178, 0.84, 11.477], [3.407, 7.38, 0.774], [1.084, 6.718, 7.968], [3.996, 4.401, 5.782], [1.457, 1.237, 14.0], [1.186, 7.256, 10.708], [4.055, 7.83, 7.805], [2.106, 12.062, 4.647], [7.909, 0.954, 10.24], [3.906, 10.238, 3.63], [11.271, 1.956, 12.32], [3.373, 1.289, 6.708], [12.179, 5.199, 9.445]]}}, "structure_relaxed_by_dft": {"cubic_cell_side_angstrom": 14.438, "positions_angstrom": {"Ge": [[13.266, 0.35, 4.173], [13.054, 3.576, 13.336], [11.0, 12.858, 7.871], [8.767, 13.166, 0.808], [4.075, 13.861, 4.909], [2.223, 11.154, 9.784], [2.68, 6.071, 2.911], [0.639, 1.315, 7.118], [4.953, 10.364, 13.039], [10.774, 10.571, 6.428], [2.963, 0.212, 9.233], [0.393, 4.276, 8.853], [5.364, 5.288, 7.983], [10.438, 3.04, 9.956], [0.73, 2.644, 1.692], [7.753, 13.73, 6.988], [3.187, 8.803, 10.152], [2.595, 9.703, 1.486], [10.783, 5.409, 7.224], [10.732, 1.717, 6.447], [11.453, 7.733, 4.316], [7.456, 4.001, 4.389], [9.13, 7.183, 7.766], [8.993, 8.19, 4.364], [11.468, 11.197, 12.729]], "Se": [[6.872, 10.217, 14.386], [11.723, 1.34, 8.544], [3.706, 12.488, 8.532], [9.223, 3.567, 6.71], [0.637, 0.678, 9.4], [0.237, 10.607, 8.579], [5.925, 4.786, 2.137], [10.33, 9.091, 8.327], [12.253, 5.746, 5.396], [2.774, 3.879, 2.012], [10.26, 0.403, 1.467], [11.884, 7.561, 1.94], [6.593, 13.129, 1.685], [6.561, 1.689, 0.071], [7.591, 7.045, 5.941], [12.976, 12.775, 14.054], [3.752, 4.053, 9.443], [12.67, 12.674, 3.35], [6.134, 9.702, 8.379], [8.861, 13.231, 12.822], [13.25, 9.543, 12.015], [7.935, 6.648, 9.819], [7.197, 3.244, 11.119], [13.001, 3.446, 1.331], [8.157, 5.307, 13.969], [0.863, 3.161, 12.558], [8.896, 10.493, 4.879], [10.026, 11.246, 1.373], [4.502, 4.489, 13.108], [11.947, 12.536, 10.53], [11.804, 2.202, 4.368], [4.076, 0.661, 2.823], [12.707, 5.893, 12.948], [12.619, 9.553, 5.231], [0.926, 1.206, 3.562], [9.743, 14.07, 5.672], [0.533, 6.637, 3.71], [13.972, 13.843, 6.239], [2.8, 10.845, 13.81], [8.71, 9.794, 11.295], [9.507, 4.734, 3.075], [0.263, 9.928, 1.865], [5.085, 8.234, 11.689], [1.155, 12.402, 11.478], [7.608, 1.524, 3.919], [14.395, 3.469, 6.547], [4.3, 6.606, 4.575], [8.625, 12.558, 8.834], [7.944, 8.02, 2.222], [5.634, 12.018, 11.52]], "Si": [[6.33, 3.975, 0.002], [11.601, 12.954, 1.346], [7.594, 11.379, 12.499], [13.749, 11.194, 10.618], [8.031, 5.771, 1.775], [14.155, 7.693, 1.829], [4.91, 3.226, 11.221], [6.291, 0.893, 2.239], [7.002, 8.725, 10.188]], "Te": [[0.52, 6.584, 14.078], [6.14, 12.348, 5.5], [6.654, 1.457, 7.848], [4.087, 0.85, 11.496], [3.462, 7.383, 0.801], [1.034, 6.811, 7.948], [3.988, 4.371, 5.825], [1.489, 1.253, 14.098], [1.21, 7.229, 10.704], [4.016, 7.994, 7.805], [2.168, 12.058, 4.722], [7.862, 0.868, 10.321], [3.97, 10.31, 3.58], [11.27, 2.018, 12.331], [3.36, 1.301, 6.809], [12.202, 5.198, 9.406]]}}, "run_times": ["melt and quench on a learned NEP in LAMMPS, and an anneal on PET-MAD-S 1.6, 6 runs (100 atoms): 767 to 1,126 s each on 4 vCPUs (AMD EPYC, Intel Xeon).", "r²SCAN+rVV10 relaxation in VASP, 6 runs (100 atoms): 243 to 1,997 s each on 16 vCPUs (AMD EPYC, Intel Xeon).", "r²SCAN response to a field in VASP, 4 runs (100 atoms): 1,184 to 3,206 s each on 16 vCPUs (AMD EPYC, Intel Xeon).", "r²SCAN+rVV10 force constants in VASP, 4 runs (100 atoms): 632 to 848 s each on 16 vCPUs (AMD EPYC, Intel Xeon).", "r²SCAN+rVV10 elastic constants in VASP, 6 runs (100 atoms): 619 to 1,487 s each on 16 vCPUs (AMD EPYC, Intel Xeon).", "HSE06 levels in VASP, 4 runs (100 atoms): 158 to 228 s each on 16 vCPUs (AMD EPYC).", "r²SCAN optical spectrum in VASP, 4 runs (100 atoms): 408 to 918 s each on 16 vCPUs (AMD EPYC, Intel Xeon)."]}